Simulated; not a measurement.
{"formula": "NbO2", "space_group": "P2_1/c", "property": "electronic permittivity and Born charges", "method": {"name": "HSE06 perturbation theory, with the ions held, on the structure from r²SCAN", "program": "dft", "known_error": "In our tests of HSE06 on 19 crystals without moments, the electronic permittivity was typically 2% from the measured one, and at worst 35% too low."}, "notes": ["The indices and the reflectance, at normal incidence, hold well below the gap and above the vibrations, and the polarisability is by Clausius and Mossotti's relation. A single permittivity is a mean over directions, and the single index and the reflectance follow from the mean electronic permittivity. The principal indices are listed lowest first, and the birefringence is their spread.", "Tensors have x along a and y in the plane of a and b, and a Born tensor is that of the atom at its site's listed position, with a row for each direction of the field. An element's sites are numbered in the structure's order.", "The structure's stability wasn't tested in HSE06."], "caution": "Some of these results are doubtful; see the notes after them.", "values": {"electronic_permittivity": 8.16, "refractive_index": 2.86, "principal_refractive_indices": [2.589, 2.802, 3.15], "birefringence": 0.561, "reflectance_below_the_gap": 0.232, "electronic_polarisability_Å3_per_formula_unit": 6.1, "electronic_permittivity_tensor": [[9.42, 0, -1.17], [0, 7.85, 0], [-1.17, 0, 7.21]], "born_charges_e": [{"site": "Nb1", "mean": 4.96, "tensor": [[5.94, 0.98, 0.28], [1.22, 3.06, 0.23], [0.82, 0.81, 5.87]]}, {"site": "Nb2", "mean": 5.47, "tensor": [[5.8, 0.68, 0.88], [-0.2, 5.13, 0.05], [0.54, 0.57, 5.47]]}, {"site": "O1", "mean": -3.09, "tensor": [[-3.2, -0.06, -2.17], [0.83, -2.97, -0.07], [-2.03, -0.29, -3.1]]}, {"site": "O2", "mean": -2.16, "tensor": [[-2.93, 0.09, 1.82], [-0.42, -0.91, 0.17], [1.15, 0.02, -2.63]]}, {"site": "O3", "mean": -2.91, "tensor": [[-3.01, 0.77, -2.17], [0.54, -2.66, -0.61], [-1.91, 0.37, -3.06]]}, {"site": "O4", "mean": -2.27, "tensor": [[-2.6, 0.94, 1.36], [1.14, -1.64, -1.09], [1.43, -0.95, -2.55]]}]}, "measured": ["Measured on NbO2 (low-temperature tetragonal, I41/a): electronic permittivity 7.4 (along c, 298 K, IR reflectance oscillator fit).", "Measured on NbO2 (low-temperature phase (distorted rutile), I41/a): electronic permittivity 7.2 (in the basal plane, 298 K, IR reflectance oscillator fit)."], "structure": {"cell": {"a": 5.663, "b": 5.284, "c": 9.724, "beta": 93.97}, "sites": [["Nb", "4e", 0.1252, 0.0908, 0.3745], ["Nb", "4e", 0.3751, 0.6614, 0.3697], ["O", "4e", 0.1078, 0.0347, 0.7721], ["O", "4e", 0.1537, 0.694, 0.0101], ["O", "4e", 0.3604, 0.1974, 0.9884], ["O", "4e", 0.4168, 0.5184, 0.7669]], "relaxed_in": "r²SCAN", "starting_structure": "a guess, made by putting other elements into another crystal's structure, and relaxing or resizing it with learned potentials"}, "ground_state": {"method": "r²SCAN", "program": "dft", "energy_above_hull_meV_per_atom": 38, "magnetic_order": "none"}, "notes_on_the_results": {"notes": ["Where the gap without exact exchange is narrow or closed, as it is here, HSE06's electronic permittivity can be far off.", "The remaining notes are on the crystal's structure and ground state.", "The crystal lies 38 meV per atom above another structure of this formula, one from the Materials Project in space group I4_1/a.", "In r²SCAN, a gap as narrow as this crystal's is often half the real one, or less."]}, "run_times": {"this_property": ["HSE06 single point (24 atoms, 36 k-points): 26 s on 16 vCPUs (Intel Xeon).", "HSE06 DFPT permittivity and Born charges with their ground state (24 atoms, 36 k-points, further k-points of its own for the field's response): 7.0 min on 32 vCPUs (Intel Xeon).", "Together these used 3.9 vCPU-hours."]}}